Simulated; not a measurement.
{"formula": "ZrNbTc2", "space_group": "P4/mmm", "property": "Bader charges", "method": {"name": "r²SCAN, with Bader's analysis of the density", "program": "our DFT code", "known_error": "In our tests on over 100 crystals, our DFT code's and VASP's mean charges of an element differed by 0.01 e in the median, and by about 0.3 e at most, in perchlorates, where our DFT code's match a calculation with all the electrons."}, "notes": ["A Bader charge is not an oxidation state: in a salt it's usually smaller, and in an alloy it also counts how the atoms share the space.", "Our own script averages the atoms' charges, and gives any maximum of the density on a bond between two like atoms of a non-metal or metalloid to those atoms.", "Electrons between the atoms, as in an electride, count as an atom's unless the density has a maximum there."], "values": {"mean_charges_e": {"Zr": 1.37, "Nb": 0.98, "Tc": -1.17}, "mean_basin_volumes_Å3": {"Zr": 13.3, "Nb": 13.8, "Tc": 20.0}}, "structure": {"cell": {"a": 3.217, "c": 6.483}, "sites": [["Zr", "1a", 0, 0, 0], ["Nb", "1b", 0, 0, 0.5], ["Tc", "2h", 0.5, 0.5, 0.261]], "relaxed_in": "r²SCAN", "starting_structure": "a calculated one from the Open Quantum Materials Database"}, "ground_state": {"method": "r²SCAN", "program": "our DFT code", "energy_above_hull_meV_per_atom": 0, "magnetic_order": "none"}, "run_times": {"this_property": ["Our DFT code, r²SCAN single point with Bader charges (4 atoms, 3,150 k-points): 13 s on 4 vCPUs (AMD EPYC)."]}}